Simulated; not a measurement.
{"material": "amorphous Hf₀.₆Tb₀.₄O₁.₈ on monolayer WSe₂", "family": "amorphous insulators on monolayer channels", "design": {"channel": "WSe2", "host": "Hf", "guest": "Tb", "share": 0.4, "nitrogen": 0}, "what": "one cell of amorphous Hf₀.₆Tb₀.₄O₁.₈", "formula": "Hf21Tb14O63", "method": "Quenched from the melt with the learned potential PET-MAD, which also gave the vibrations, and relaxed with its cell in r²SCAN (our DFT code). The gap with vibrations is from one snapshot, so its difference from the gap at rest is noisy. A gap is at Γ. It passes over one filled level for every 20 anions, and up to as many empty ones that are spread over fewer than ten atoms. The optical permittivity is from r²SCAN in VASP.", "check_against_measurements": {"summary": "This method failed its check, against 20 barriers for holes by photoemission on MoS₂ and WS₂ of one or more layers. A change of insulator was 1.31 eV off (root mean square), where 0.5 was allowed and predicting no change gives 1.28. The values were 1.0 eV off, and the worst, one each of TiO₂ and ZnO, 2.5 eV. Three changes of channel on silica were 0.95 eV off, against 0.57. Six conduction edges by internal photoemission were from 0.4 eV too low to 1.4 eV too high. These figures are from before hydrogen was tethered to the anions in the melt. The channel's gap, which the barrier for electrons subtracts, is unchecked, as are the density, the permittivity and the bonds.", "properties": {}}, "known_limit": "Where our DFT code holds a lanthanide's 4f shell in the core, it uses pslibrary's PAW files with an added f projector. That projector was set by agreement with VASP, so a repeat in VASP isn't wholly independent.", "caveats": ["The learned potential treated Tb as Y. DFT has Tb with its 4f shell in the core, so the edges leave out any 4f levels.", "By our own rule, a cell is partly crystallised if its cations' strongest Bragg peak is over half a perfect crystal's. Glassy ones have 0.15 to 0.4 of it, and some lie between.", "The hybrid's gaps of these glasses can miss those of real films by about 2 eV either way. Silica's is 9.9 eV against a measured 8.9 (Afanas'ev and Stesmans, 2000)."], "quench_ps": 13.8, "partly_crystallised": false, "density_g_cm3": 8.719, "optical_permittivity_zz": 3.987, "gap_ev": {"r2scan": 4.654, "hse06": 5.683, "dielectric_dependent_pbe0": 6.439, "dielectric_dependent_pbe0_with_vibrations": 6.237}, "cations": {"Hf": {"anions_around": 6.048, "median_bond_angstrom": 2.069}, "Tb": {"anions_around": 7.5, "median_bond_angstrom": 2.351}}, "largest_force_left_ev_angstrom": 0.034, "structure_from_learned_potential": {"lattice_angstrom": [[11.006, 0.0, 0.0], [0.0, 11.006, 0.0], [0.0, 0.0, 11.006]], "sites_fractional": [["O", 0.3408, 0.9639, 0.7046], ["Hf", 0.4038, 0.228, 0.2888], ["Hf", 0.4857, 0.5601, 0.182], ["O", 0.9046, 0.1113, 0.3163], ["Hf", 0.0189, 0.6957, 0.9853], ["Hf", 0.9802, 0.5335, 0.2403], ["O", 0.2745, 0.3108, 0.4009], ["O", 0.85, 0.3946, 0.1295], ["Tb", 0.6891, 0.1262, 0.3918], ["O", 0.3411, 0.2314, 0.6445], ["O", 0.4838, 0.377, 0.2155], ["O", 0.752, 0.3037, 0.3507], ["O", 0.7879, 0.9777, 0.7134], ["O", 0.5069, 0.2198, 0.4524], ["Tb", 0.3708, 0.0545, 0.5298], ["Tb", 0.0065, 0.657, 0.5715], ["O", 0.0934, 0.3239, 0.9172], ["O", 0.1793, 0.5807, 0.9469], ["O", 0.6617, 0.5303, 0.224], ["Hf", 0.8025, 0.484, 0.9772], ["O", 0.1145, 0.9895, 0.2597], ["Hf", 0.8537, 0.3682, 0.4964], ["O", 0.0969, 0.6833, 0.1568], ["O", 0.8849, 0.619, 0.098], ["O", 0.2634, 0.2214, 0.1681], ["O", 0.1502, 0.4606, 0.673], ["O", 0.5906, 0.7888, 0.7294], ["O", 0.9191, 0.8402, 0.2338], ["O", 0.7654, 0.9702, 0.4855], ["Hf", 0.4937, 0.3517, 0.586], ["O", 0.0535, 0.1054, 0.0615], ["Hf", 0.1818, 0.2937, 0.5728], ["O", 0.8302, 0.3639, 0.8365], ["Hf", 0.8403, 0.8325, 0.4054], ["O", 0.6379, 0.0949, 0.9001], ["O", 0.6547, 0.4252, 0.5399], ["O", 0.8149, 0.711, 0.5348], ["Tb", 0.9726, 0.0544, 0.5804], ["Hf", 0.9432, 0.0145, 0.1752], ["O", 0.669, 0.6113, 0.9648], ["O", 0.2802, 0.8383, 0.1808], ["Tb", 0.2462, 0.0246, 0.0999], ["Hf", 0.6818, 0.3504, 0.193], ["O", 0.6392, 0.865, 0.9648], ["Tb", 0.4502, 0.8442, 0.3058], ["Tb", 0.1018, 0.2197, 0.3044], ["O", 0.0156, 0.8525, 0.4688], ["Hf", 0.0006, 0.4135, 0.7792], ["O", 0.9144, 0.4822, 0.6268], ["O", 0.6474, 0.3694, 0.0062], ["Tb", 0.6739, 0.5923, 0.4271], ["Tb", 0.2896, 0.5726, 0.4042], ["O", 0.4279, 0.0432, 0.0215], ["O", 0.6049, 0.9232, 0.2117], ["O", 0.8926, 0.8236, 0.956], ["O", 0.479, 0.6322, 0.355], ["Tb", 0.2862, 0.5873, 0.7563], ["Hf", 0.632, 0.9247, 0.6227], ["O", 0.4035, 0.5217, 0.0131], ["Tb", 0.2324, 0.3937, 0.0505], ["O", 0.0596, 0.9866, 0.7453], ["O", 0.0827, 0.621, 0.3853], ["Tb", 0.7347, 0.7697, 0.1208], ["O", 0.8608, 0.5161, 0.377], ["Hf", 0.5064, 0.4152, 0.9013], ["O", 0.2981, 0.5671, 0.2044], ["Hf", 0.2054, 0.8884, 0.7939], ["Hf", 0.1303, 0.8095, 0.3073], ["O", 0.1541, 0.8275, 0.9694], ["Hf", 0.0635, 0.1441, 0.8752], ["Hf", 0.5954, 0.04, 0.078], ["Hf", 0.2863, 0.7002, 0.0553], ["O", 0.3722, 0.4855, 0.5703], ["O", 0.7889, 0.0122, 0.0809], ["O", 0.155, 0.7307, 0.7018], ["O", 0.9464, 0.5644, 0.8754], ["Hf", 0.5398, 0.7213, 0.8848], ["O", 0.5559, 0.31, 0.754], ["O", 0.2277, 0.0608, 0.8943], ["Tb", 0.732, 0.2016, 0.7586], ["O", 0.8852, 0.1181, 0.8742], ["O", 0.0451, 0.2368, 0.7001], ["O", 0.3752, 0.0493, 0.3153], ["O", 0.2727, 0.7734, 0.4113], ["Hf", 0.7909, 0.9606, 0.8934], ["O", 0.4853, 0.5594, 0.7906], ["O", 0.3554, 0.7523, 0.8788], ["O", 0.814, 0.2006, 0.5693], ["O", 0.1529, 0.1204, 0.5051], ["O", 0.0892, 0.3998, 0.2032], ["O", 0.5575, 0.081, 0.6624], ["O", 0.028, 0.3273, 0.4564], ["Tb", 0.4225, 0.1222, 0.8274], ["O", 0.5975, 0.1756, 0.2074], ["O", 0.7094, 0.7481, 0.3165], ["O", 0.5167, 0.9177, 0.4806], ["O", 0.4787, 0.726, 0.0995], ["O", 0.3699, 0.3021, 0.919]]}, "structure_after_r2scan": {"lattice_angstrom": [[10.99, -0.128, -0.026], [-0.128, 11.004, -0.155], [-0.026, -0.155, 10.997]], "sites_fractional": [["O", 0.3359, 0.9623, 0.7014], ["Hf", 0.4007, 0.2286, 0.286], ["Hf", 0.4859, 0.5588, 0.1906], ["O", 0.9098, 0.1018, 0.3169], ["Hf", 0.0237, 0.6995, 0.988], ["Hf", 0.9765, 0.5318, 0.2375], ["O", 0.2712, 0.3173, 0.3955], ["O", 0.8507, 0.3987, 0.1322], ["Tb", 0.6642, 0.0992, 0.3698], ["O", 0.3392, 0.23, 0.644], ["O", 0.4875, 0.3803, 0.2263], ["O", 0.7448, 0.2862, 0.3471], ["O", 0.783, 0.9793, 0.719], ["O", 0.5, 0.2162, 0.4518], ["Tb", 0.364, 0.0558, 0.5268], ["Tb", 0.0039, 0.6522, 0.5708], ["O", 0.0908, 0.3313, 0.9182], ["O", 0.1852, 0.5842, 0.949], ["O", 0.6668, 0.5381, 0.22], ["Hf", 0.8038, 0.4839, 0.977], ["O", 0.1119, 0.9767, 0.2539], ["Hf", 0.8467, 0.36, 0.4923], ["O", 0.0953, 0.6854, 0.1596], ["O", 0.8838, 0.6217, 0.095], ["O", 0.2635, 0.2212, 0.1633], ["O", 0.142, 0.4683, 0.6666], ["O", 0.5863, 0.7855, 0.7118], ["O", 0.8981, 0.8352, 0.2308], ["O", 0.7708, 0.9762, 0.4892], ["Hf", 0.4927, 0.3485, 0.5885], ["O", 0.0531, 0.1032, 0.0636], ["Hf", 0.1861, 0.301, 0.5699], ["O", 0.8289, 0.3652, 0.8363], ["Hf", 0.8392, 0.8356, 0.4074], ["O", 0.6349, 0.0917, 0.9022], ["O", 0.653, 0.421, 0.5372], ["O", 0.8152, 0.7138, 0.5353], ["Tb", 0.9731, 0.067, 0.577], ["Hf", 0.9413, 0.0053, 0.1722], ["O", 0.6692, 0.6041, 0.9524], ["O", 0.2885, 0.8341, 0.1853], ["Tb", 0.2458, 0.0173, 0.0996], ["Hf", 0.6813, 0.3511, 0.1945], ["O", 0.6476, 0.858, 0.9656], ["Tb", 0.459, 0.8394, 0.3076], ["Tb", 0.0979, 0.2178, 0.3007], ["O", 0.0178, 0.849, 0.4634], ["Hf", 0.9961, 0.4121, 0.7736], ["O", 0.906, 0.4791, 0.6258], ["O", 0.6481, 0.3679, 0.0083], ["Tb", 0.675, 0.5922, 0.4346], ["Tb", 0.2858, 0.5644, 0.4053], ["O", 0.4265, 0.0217, 0.0128], ["O", 0.6185, 0.9445, 0.2257], ["O", 0.9105, 0.8369, 0.9597], ["O", 0.4772, 0.6245, 0.3653], ["Tb", 0.283, 0.5891, 0.7597], ["Hf", 0.633, 0.9316, 0.6215], ["O", 0.4105, 0.5286, 0.0155], ["Tb", 0.2339, 0.3969, 0.0537], ["O", 0.0558, 0.9896, 0.7438], ["O", 0.0847, 0.6189, 0.3851], ["Tb", 0.7224, 0.7544, 0.1309], ["O", 0.8592, 0.5138, 0.3763], ["Hf", 0.5108, 0.4197, 0.9024], ["O", 0.2971, 0.5664, 0.2034], ["Hf", 0.1981, 0.896, 0.7928], ["Hf", 0.1371, 0.8051, 0.3125], ["O", 0.1665, 0.8303, 0.9716], ["Hf", 0.0646, 0.1503, 0.8795], ["Hf", 0.593, 0.0354, 0.0723], ["Hf", 0.2979, 0.7019, 0.055], ["O", 0.3633, 0.473, 0.5729], ["O", 0.7887, 0.0277, 0.0774], ["O", 0.1523, 0.7317, 0.7067], ["O", 0.9516, 0.5651, 0.8761], ["Hf", 0.5493, 0.719, 0.8687], ["O", 0.5558, 0.3111, 0.7557], ["O", 0.2266, 0.0664, 0.8945], ["Tb", 0.7291, 0.1993, 0.7623], ["O", 0.8868, 0.1242, 0.8747], ["O", 0.0542, 0.2379, 0.7001], ["O", 0.3742, 0.0492, 0.3065], ["O", 0.2801, 0.775, 0.4155], ["Hf", 0.7985, 0.9622, 0.8987], ["O", 0.4844, 0.5554, 0.7845], ["O", 0.3705, 0.7496, 0.8856], ["O", 0.8209, 0.2058, 0.5821], ["O", 0.156, 0.1245, 0.4968], ["O", 0.088, 0.4013, 0.2061], ["O", 0.5554, 0.0828, 0.6676], ["O", 0.0243, 0.323, 0.4584], ["Tb", 0.4227, 0.1222, 0.8292], ["O", 0.5832, 0.1805, 0.1919], ["O", 0.6892, 0.7579, 0.3307], ["O", 0.5281, 0.942, 0.4704], ["O", 0.4963, 0.7282, 0.1206], ["O", 0.3732, 0.3055, 0.9227]]}, "run_times": ["r²SCAN and HSE06 on the channel in our DFT code, 2 runs (3 to 12 atoms): 24 to 45 s each on 16 vCPUs (AMD EPYC, Intel Xeon).", "melt, quench and vibrations of the glass with PET-MAD, 6 runs (98 atoms): 1,477 to 5,778 s each on 4 vCPUs (AMD EPYC).", "r²SCAN relaxation of the glass in our DFT code, 6 runs (98 atoms): 142 to 826 s each on 16 vCPUs (AMD EPYC, Intel Xeon).", "levels of the glass in our DFT code, once with HSE06 and twice with dielectric-dependent PBE0, 6 runs (98 atoms): 425 to 675 s each on 16 vCPUs (AMD EPYC).", "melt and quench of the film with PET-MAD, 16 runs (124 atoms): 1,790 to 3,581 s each on 4 vCPUs (AMD EPYC).", "relaxation of the sheet on the film with PET-MAD and D3, 16 runs (160 atoms): 363 to 1,003 s each on 4 vCPUs (AMD EPYC).", "r²SCAN+rVV10 relaxation of the stack in our DFT code, 16 runs (160 atoms): 100 to 178 s each on 16 vCPUs (AMD EPYC, Intel Xeon)."]}